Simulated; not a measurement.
{"formula": "Ag2CdSiS4", "space_group": "Pmn2_1", "property": "refractive index and optical absorption", "method": {"name": "r²SCAN by independent particles, moved to HSE06's gap, without excitons, local fields, phonons or spin–orbit coupling", "program": "dft", "known_error": "In our tests on 54 crystals with direct gaps over 1.2 eV, it missed the refractive index measured below the gap by 3% on average, while Abbe numbers were about a quarter too high, and absorption near the edge was often only half the measured."}, "notes": ["The onsets share the error of HSE06's gap. In our tests on 80 compounds of Cu or Ag, HSE06 missed the measured gap by 0.35 eV on average, and was usually too narrow.", "The remaining notes are on the crystal's structure and ground state.", "r²SCAN puts Cu's and Ag's filled d levels too high, so such a compound's gap is typically 0.6 to 1.1 eV too narrow, and can close."], "values": {"refractive_index_at_long_wavelengths": 2.36, "electronic_permittivity": 5.55, "refractive_index_at_589_nm": 2.49, "refractive_index_at_589_nm_by_polarisation": {"along a": 2.45, "along b": 2.49, "along c": 2.52}, "birefringence_at_long_wavelengths": 0.069, "birefringence_at_589_nm": 0.072, "abbe_number": null, "onset_of_direct_absorption_at_1_per_μm_eV": 2.64, "onset_above_band_gap_eV": 0.44, "onset_of_direct_absorption_at_10_per_μm_eV": 3.93, "direct_absorption_at_589_nm_per_μm": 0, "efficiency_of_an_ideal_solar_cell_0.5_μm_thick_by_direct_absorption_percent": 10.3}, "structure": {"cell": {"a": 7.648, "b": 7.045, "c": 6.606}, "sites": [["Ag", "4b", 0.2397, 0.173, 0], ["Cd", "2a", 0, 0.3633, 0.4814], ["Si", "2a", 0, 0.6766, 0.9834], ["S", "2a", 0, 0.3945, 0.8679], ["S", "2a", 0, 0.6815, 0.3057], ["S", "4b", 0.2263, 0.8279, 0.88]], "relaxed_in": "r²SCAN", "starting_structure": "a calculated one from the Materials Cloud three-dimensional crystals database, as copied in the data set Massive Atomic Diversity"}, "ground_state": {"method": "r²SCAN", "program": "dft", "energy_above_hull_meV_per_atom": 0, "magnetic_order": "none"}, "notes_on_the_results": {"notes": ["Every transition is moved up by 0.69 eV, which makes the least direct gap 2.20 eV, as in HSE06. That is also its band gap.", "The transition across r²SCAN's least direct gap, at Γ, is forbidden or nearly so: its Kane energy 2|p|²/m is under 0.01 eV. The first transition at that point whose mean Kane energy is 1 eV or more lies 0.14 eV higher.", "Direct absorption that is under 1 per μm, but can still matter in a thick piece, begins at the least direct gap of 2.20 eV.", "Some polarisation reaches 1 per μm at 2.38 eV, and at 2.74 eV all of them do, a spread of 0.36 eV. By axis, it is first reached at 2.38 eV along a, 2.74 eV along b and 2.68 eV along c.", "Up to 9 eV, the mean ε₂, smoothed, has a peak of 7.4 at 6.9 eV.", "The mean index rises by 0.1292 from 656 to 486 nm, for an Abbe number of 11.5, which doesn't count, since the crystal absorbs at or near those wavelengths.", "Sunlight (AM1.5G) offers 10.5 mA/cm² above the band gap of 2.20 eV, of which a film 500 nm thick on a mirror, with no reflection at its front, absorbs 5.9. With only the radiative loss of a perfect absorber with that gap, a film's efficiency would be 10.3%."]}, "run_times": {"this_property": ["HSE06 single point (16 atoms, 36 k-points): 89 s on 16 vCPUs (AMD EPYC).", "r²SCAN single point with independent-particle optics, 2 runs (16 atoms, 54 k-points): 47 s (1 k-point for the optics, 27 empty bands) and 14 min (67 empty bands) on 4 vCPUs (Intel Xeon).", "Together these used 84 vCPU-minutes."]}}